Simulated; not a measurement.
{"formula": "CaMg2Bi2", "space_group": "P-3m1", "property": "point defect", "of": {"defect": "O on Bi's site"}, "method": {"name": "r²SCAN+rVV10 supercell at one k-point, searched from several starting structures in PBEsol, corrected for its size, and set against HSE06's band edges", "program": "VASP 6.6.1, with our DFT code for the band edges and the permittivity, and pydefect 0.10.1 for the correction", "known_error": "Twenty donors' levels were 0.15 eV from measured ones on average, but the seven deeper than 0.1 eV were 0.4 off and the worst 1.4; formation energies were 0.5 eV off for Schottky and Frenkel pairs, nearly all in halides, and a like calculation of neutral oxygen vacancies was 0.8 eV off."}, "notes": ["Charges from +1 to −1 were calculated, in a supercell of 50 atoms whose images lie 11.2 Å apart. There, at one mean-value k-point, away from Γ, VASP relaxed nine defect structures with PBEsol, and then, with r²SCAN+rVV10, the best at each charge that the defect held. A relaxation stops, often at its first step in the second functional, once it is predicted to gain under 4 meV more in the first or 8 meV in the second, and that gain is counted. One that runs out of steps may have up to 50 meV left. The size correction (after Kumagai and Oba) uses a static permittivity of 16.1 to 18.0 by axis.", "O₂ is taken as no richer than at 1000 K and 1 bar, and all else is at 0 K.", "Only the nearest neighbours are listed, so longer bonds may be left out.", "The remaining notes are on the crystal's structure and ground state.", "The ground state's two gaps alone don't show whether spin–orbit coupling has inverted the bands.", "Without spin–orbit coupling, the gap in r²SCAN+rVV10 of a compound of Pb, Bi or Po can be far wider than the real one, as it is in PbTe and Bi₂Te₃.", "With spin–orbit coupling a gap in r²SCAN+rVV10 is usually too narrow, unless the bands are inverted, so it needn't be nearer the real one than the gap without."], "structure": {"cell": {"a": 4.735, "c": 7.652}, "sites": [["Ca", "1a", 0, 0, 0], ["Mg", "2d", "1/3", "2/3", 0.3715], ["Bi", "2d", "1/3", "2/3", 0.7591]], "relaxed_in": "r²SCAN+rVV10", "starting_structure": "a measured one from the Crystallography Open Database"}, "values": {"host_band_gap_eV": 1.12, "stable_charges": [1, 0, -1], "transition_levels": [{"charges": "+1/0", "above_valence_band_eV": 0.53, "below_conduction_band_eV": 0.59}, {"charges": "0/-1", "above_valence_band_eV": 0.83, "below_conduction_band_eV": 0.28}], "formation_energy_with_fermi_level_at_valence_band_top_eV": {"+1": 2.11, "0": 2.64, "-1": 3.47}, "formation_energy_with_fermi_level_in_mid_gap_eV": 2.64, "growth_for_these_energies": {"favours_the_defect": "most", "chemical_potentials_from_elements_at_0_K_eV": {"O": -6.05, "Bi": -1.24}, "in_equilibrium_with": ["elemental Mg", "solid Ca₂MgBi₂ from OQMD", "solid MgO from the Materials Project"]}, "unpaired_electrons": {"+1": 0, "0": 1, "-1": 0}, "capture_of_a_carrier": {"charge_before": 1, "captures": "electron", "zero_phonon_line_eV": 0.59, "relaxation_energy_eV": 0.23, "mean_phonon_energy_meV": 27, "huang_rhys_factor": 8.4, "classical_barrier_to_nonradiative_capture_eV": 0.14, "emission_peak_if_radiative_eV": 0.36, "emission_width_at_300_K_eV": 0.27}}, "ground_state": {"method": "r²SCAN+rVV10", "program": "our DFT code", "energy_above_hull_meV_per_atom": 0, "magnetic_order": "none"}, "notes_on_the_results": {"notes": ["Aligned by the mean electrostatic potential, HSE06's valence-band top lies 0.13 eV below r²SCAN+rVV10's, and its conduction-band bottom 0.01 eV below r²SCAN+rVV10's, whose gap is 1.00 eV with the supercell's settings. These values leave out spin–orbit coupling, which narrows the ground state's gap by 0.58 eV. Unless it is said below, a deep level stays put while those edges move, so its depth changes by that edge's shift.", "At a charge of +1, it has 4 Mg at 2.04 to 2.09 Å, where Bi had 4 Mg at 2.91 to 2.97 Å and 3 Ca at 3.30 Å (of which 3 Ca are now 4.42 Å away), and lies 1.2 Å off the site. At a charge of 0, with one unpaired electron and 31% of the atoms' spin on one O and two Ca, it has 4 Mg at 2.00 to 2.05 Å, where Bi had 4 Mg at 2.91 to 2.97 Å and 3 Ca at 3.30 Å (of which 3 Ca are now 4.36 Å away), and lies 1.3 Å off the site, and 3 Mg atoms have moved 0.7 Å towards the defect's site. At a charge of −1, it has 4 Mg at 1.96 to 2.04 Å, where Bi had 4 Mg at 2.91 to 2.97 Å and 3 Ca at 3.30 Å (of which 3 Ca are now 4.29 to 4.45 Å away), and lies 1.4 Å off the site, and 2 Mg atoms have moved 0.9 to 1.0 Å towards the defect's site.", "At a charge of +1 the defect can capture an electron from the conduction-band bottom, which frees 0.59 eV. The atoms then move, by 2.8 amu^½ Å in mass-weighted distance, and give 0.23 eV to phonons, so the emission peaks at 0.36 eV. Of that relaxation, 0.05 eV is the correction for the cell's size, mostly for the ions' polarisation beyond it. The motion and its forces are only those within the cell. By the forces that set off that motion, the phonons' mean energy is 27 meV, and so the Huang–Rhys factor is 8.4. That makes the band 0.18 eV wide at half its height in the cold, and 0.27 eV at 300 K. The two states' parabolas cross 0.14 eV up, which is the classical barrier to capture without light. Any error in HSE06's gap passes into these energies. Stiff modes rule the phonons' mean energy, so the Huang–Rhys factor is a lower bound. In our tests in GaN, this method's emission peaks were 0.15 to 0.9 eV too low."]}, "run_times": {"this_property": ["Our DFT code, r²SCAN single point, 2 runs (5 atoms): 6 s (75 k-points) and 9 s (288 k-points) on 4 vCPUs (Intel Xeon).", "Our DFT code, r²SCAN single point with band energies, 3 runs (5 atoms): from 6 s (75 k-points, bands at 25 k-points) to 10 s (75 k-points, bands at 68 k-points) on 4 vCPUs, summing to 22 s.", "Our DFT code, HSE06 single point (5 atoms, 144 k-points): 21 s on 16 vCPUs (AMD EPYC).", "Our DFT code, r²SCAN DFPT Γ-point phonons, permittivity and Born charges with their ground state (5 atoms, 196 k-points, further k-points of its own for the field's response): 39 s on 16 vCPUs (AMD EPYC).", "pydefect, finite-size charge corrections, 9 runs: 2 to 4 s each on 4 vCPUs, summing to 27 s.", "Its runs, timed or not, include those on the perfect crystal, and any on an element, but not those behind its hull of competing phases."]}}